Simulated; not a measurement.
{"formula": "Sc2ZnSi2", "space_group": "C2/m", "property": "relaxed structure and formation energy", "method": {"name": "r²SCAN", "program": "dft", "known_error": "On alloys and other crystals with few anions or none in our tests, it missed measured formation enthalpies by 0.05 eV per atom and volumes by 1.5% on average. Its competing phases and elements may have used any of our builds. Put on one zero, their energies agreed within 0.13 meV per atom in nine of ten, but about one magnetic run in fifty ended in another state."}, "notes": ["A learned potential took the relaxation's first steps, and DFT finished it. No distortion of lower symmetry was looked for, except any that an order of spins or orbitals brings, so the crystal may be unstable against one.", "The hull is built from a list of measured and predicted phases of these elements, in the same method. Most of those were relaxed by a learned potential and then loosely by DFT, which in a few left the potential's cell as it was.", "In our tests the cohesive energies of 22 transition metals missed by 0.4 eV per atom on average, and a compound carries its elements' errors in proportion.", "The states at the Fermi level are averaged over about 0.1 eV.", "A label such as Sc1 counts that element's sites, in the structure's order.", "The formation energy is relative to hcp Sc (ferromagnetic in r²SCAN, unlike the real metal; the moments lower that metal by about 40 meV per Sc atom), hcp Zn and diamond Si."], "values": {"formation_energy_eV_per_atom": -0.668, "energy_above_hull_meV_per_atom": 40, "cohesive_energy_eV_per_atom": 4.44, "band_gap_eV": 0.0, "states_at_fermi_level_per_eV_per_atom": 0.5, "unenhanced_sommerfeld_coefficient_mJ_per_K2_per_mol_of_atoms": 1.17, "density_g_per_cm3": 4.1, "volume_Å3_per_atom": 17.14, "magnetic_order": "none", "dimensions_of_bonding": 3, "is_polar": false, "nearest_neighbours_Å": {"Si–Si": 2.4, "Zn–Si": 2.43, "Sc–Si": 2.75}, "neighbours": {"Sc1": "6 Si (2 at 2.79, 2 at 2.85 and 2 at 2.92 Å), 4 Zn (2 at 2.90, 1 at 2.95 and 1 at 3.21 Å) and 5 Sc at 3.37 to 3.60 Å [1 more Si at 3.37 Å]", "Sc2": "6 Si (2 at 2.75, 2 at 2.82 and 2 at 2.99 Å), 2 Zn at 2.97 Å and 7 Sc at 3.34 to 3.60 Å", "Zn": "4 Si (2 at 2.43, 1 at 2.48 and 1 at 2.60 Å) and 6 Sc at 2.90 to 3.21 Å", "Si1": "1 Si at 2.43 Å, 3 Zn (2 at 2.43 and 1 at 2.60 Å) and 5 Sc (1 at 2.82, 2 at 2.85 and 2 at 2.92 Å)", "Si2": "1 Si at 2.40 Å, 1 Zn at 2.48 Å and 7 Sc at 2.75 to 2.99 Å"}, "shortest_distances_of_other_pairs_Å": {"Zn–Zn": 3.39}, "lowest_mixture_of_other_formulas": [{"formula": "ScSi", "space_group": "Cmcm", "share_of_atoms": 0.5, "formation_energy_eV_per_atom": -0.87, "structure_is_from": "the Materials Project"}, {"formula": "Sc3Zn4Si2", "space_group": "P-62m", "share_of_atoms": 0.45, "formation_energy_eV_per_atom": -0.606, "structure_is_by_analogy": true}, {"formula": "Si", "share_of_atoms": 0.05}], "energy_above_that_mixture_meV_per_atom": 40}, "structure": {"cell": {"a": 10.073, "b": 4.006, "c": 9.531, "beta": 116.96}, "sites": [["Sc", "4i", 0.0039, 0, 0.1784], ["Sc", "4i", 0.1853, 0, 0.602], ["Zn", "4i", 0.2873, 0, 0.1568], ["Si", "4i", 0.3649, 0, 0.9314], ["Si", "4i", 0.4669, 0, 0.6062]], "relaxed_in": "r²SCAN", "before_relaxation": {"source": "a calculated one, made by putting other elements into a structure from the Materials Project or the Crystallography Open Database and relaxing it with the learned potential PET-OMat", "space_group": "C2/m", "cell": {"a": 10.126, "b": 4.031, "c": 9.504, "beta": 116.61}, "sites": [["Sc", "4i", 0.0026, 0, 0.1775], ["Sc", "4i", 0.1852, 0, 0.6003], ["Zn", "4i", 0.2858, 0, 0.1569], ["Si", "4i", 0.3657, 0, 0.9303], ["Si", "4i", 0.4669, 0, 0.607]]}}, "notes_on_the_results": {"notes": ["Another structure of this formula, one from OQMD in space group P4/mbm, lies 35 meV per atom below the crystal. That structure has a formation energy of −0.703 eV per atom and 17.2 Å³ per atom, and is listed with 10 atoms in its primitive cell. On its own mesh of k-points, that structure's gap is zero in r²SCAN.", "No lower state came from starting with parallel or opposed spins."]}, "run_times": {"relaxation_and_ground_state": ["The learned potential PET-MAD, first guess at the structure, which DFT may not use (10 atoms): 13 s on 4 vCPUs (AMD EPYC).", "r²SCAN single point, 10 runs: from 11 s (10 atoms, 240 k-points, light settings) to 79 s (10 atoms, 240 k-points, spin-polarised, light settings) on 4 vCPUs, summing to 5.2 min.", "r²SCAN single point, 4 runs (spin-polarised, light settings): from 6 s (10 atoms, 240 k-points) to 30 s (20 atoms, 120 k-points) on 16 vCPUs, summing to 74 s.", "r²SCAN relaxation (10 atoms, 240 k-points, 5 steps): 43 s on 4 vCPUs (Intel Xeon Platinum 8488C).", "r²SCAN single point with band energies (10 atoms, 288 k-points, bands at 346 k-points): 12 s on 16 vCPUs (Intel Xeon).", "Together these used 48 vCPU-minutes."]}}